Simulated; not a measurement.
{"formula": "Sr2Ca2Bi2O", "space_group": "I4/mmm", "property": "orbital make-up of the electronic states", "method": {"name": "r²SCAN+rVV10, with Löwdin's projections of the states", "program": "our DFT code", "known_error": "In our tests on 61 crystals, our DFT code and VASP agreed within 0.05 eV on a centre and 1 point on a share nine times in ten, but another choice of orbitals often changes a share by 10 to 60% of itself, and typically moves a centre by 0.1 eV, or by 0.3 for an early metal's d and 0.7 for a metal's p."}, "notes": ["Our DFT code projects the states on free atoms' orbitals, made orthogonal by Löwdin's method, and our own script averages over energy, so counts and shares are approximate.", "A shell's centre is the mean energy of the middle 80% of its filled states, over all its element's atoms, and its marks are the means around their 10% and 90% points. Its count includes its share of the bonds, so a formally empty shell has one too.", "What a shell has below the lowest energy that is counted, as in the 2s bands of N, O and F, is left out, so its count can be short.", "Energies are from the valence-band top, and states are counted down to −12 eV, or −17 for Bi 6s. A shell may have gaps between its marks, so its centre is a mean and needn't be a level. Weight in a distant band can pull a mark far out, and the centre too.", "The shares of the highest filled and the lowest empty state are means over any states that are degenerate with them. Those within 0.3 eV can differ, since a flatter band nearby can outweigh that state.", "The rest of the states lies in shells that aren't named, such as most elements' outer s, or in no orbital, as between the atoms. Most metals' empty p shells aren't projected on, so their neighbours' counts and shares take in part of that weight.", "The empty d shells of Sr and Ca are projected on for the shares, and not for the counts.", "The d shells of Sr and Ca are wide enough to take in part of the neighbours' states, so their weight in the filled states can be too high.", "These states are calculated without spin–orbit coupling, which would split Bi 6p.", "The remaining notes are on the crystal's structure and ground state.", "Without spin–orbit coupling, the gap in r²SCAN+rVV10 of a compound of Pb, Bi or Po can be far wider than the real one, as it is in PbTe and Bi₂Te₃.", "With spin–orbit coupling a gap in r²SCAN+rVV10 is usually too narrow, so it needn't be nearer the real one than the gap without."], "structure": {"cell": {"a": 4.817, "c": 17.079}, "sites": [["Sr", "4e", 0, 0, 0.1641], ["Ca", "4c", 0, 0.5, 0], ["Bi", "4e", 0, 0, 0.3653], ["O", "2a", 0, 0, 0]], "relaxed_in": "r²SCAN+rVV10", "starting_structure": "a calculated one, made by putting other elements into a structure from the Materials Project or the Crystallography Open Database and relaxing it with the learned potential PET-OMat"}, "values": {"filled_shells": {"Bi 6s": {"electrons_per_atom": 1.8, "centre_eV": -9.97, "lower_mark_eV": -10.2, "upper_mark_eV": -9.7}, "Bi 6p": {"electrons_per_atom": 5.0, "centre_eV": -1.38, "lower_mark_eV": -2.4, "upper_mark_eV": -0.7}, "O 2p": {"electrons_per_atom": 5.4, "centre_eV": -3.6, "lower_mark_eV": -4.1, "upper_mark_eV": -2.7}}, "shares_within_0.3_eV_of_the_valence_band_top_percent": {"Bi 6p": 82, "Sr 4d": 9, "O 2p": 4, "Ca 3d": 2, "the rest": 3}, "shares_within_0.3_eV_of_the_conduction_band_bottom_percent": {"Sr 4d": 72, "Ca 3d": 16, "Bi 6p": 5, "the rest": 7}, "shares_of_the_highest_filled_state_percent": {"Bi 6p": 86, "Sr 4d": 7, "O 2p": 5, "the rest": 2}, "shares_of_the_lowest_empty_state_percent": {"Sr 4d": 77, "Ca 3d": 16, "the rest": 7}}, "ground_state": {"method": "r²SCAN+rVV10", "program": "our DFT code", "energy_above_hull_meV_per_atom": 0, "magnetic_order": "none"}, "run_times": {"this_property": ["Our DFT code, r²SCAN+rVV10 single point with density of states, 2 runs (7 atoms, 6×6×6 k-mesh, 12×12×12 k-mesh for the density of states): 13 to 14 s each on 16 vCPUs (AMD EPYC).", "Of these, the runs added for the analysis of the shells (methods run: r²SCAN+rVV10) used 3.7 vCPU-minutes.", "Of these, the runs added for the analysis of the band edges (methods run: r²SCAN+rVV10) used 3.5 vCPU-minutes.", "A calculation may also rest on runs that weren't added for it."]}}